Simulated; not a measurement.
{"formula": "PbCu2O2", "space_group": "C2/c", "property": "electronic permittivity and Born charges", "method": {"name": "HSE06 perturbation theory, with the ions held, on the structure from r²SCAN", "program": "dft", "known_error": "In our tests of HSE06 on 19 crystals without moments, the electronic permittivity was typically 2% from the measured one, and at worst 35% too low."}, "notes": ["The indices and the reflectance, at normal incidence, hold well below the gap and above the vibrations, and the polarisability is by Clausius and Mossotti's relation. A single permittivity is a mean over directions, and the single index and the reflectance follow from the mean electronic permittivity. The principal indices are listed lowest first, and the birefringence is their spread.", "Tensors have x along a and y in the plane of a and b, and a Born tensor is that of the atom at its site's listed position, with a row for each direction of the field. An element's sites are numbered in the structure's order.", "The structure's stability wasn't tested in HSE06.", "The values leave out spin–orbit coupling.", "The remaining notes are on the crystal's structure and ground state.", "r²SCAN binds monovalent Cu in oxides too weakly against divalent Cu and the metal, by about 0.1 eV for each Cu atom in our test against measurement. So it makes Cu₂O unstable against CuO and Cu, though the real one is stable.", "r²SCAN puts Cu's and Ag's filled d levels too high, so such a compound's gap is typically 0.8 to 1.5 eV too narrow, and can close.", "With spin–orbit coupling a gap in r²SCAN is usually too narrow, so it needn't be nearer the real one than the gap without."], "caution": "Some of these results are doubtful; see the notes after them.", "values": {"electronic_permittivity": 6.62, "refractive_index": 2.57, "principal_refractive_indices": [2.517, 2.576, 2.626], "birefringence": 0.109, "reflectance_below_the_gap": 0.194, "electronic_polarisability_Å3_per_formula_unit": 11.7, "electronic_permittivity_tensor": [[6.57, 0, 0.12], [0, 6.9, 0], [0.12, 0, 6.4]], "born_charges_e": [{"site": "Pb", "mean": 3.25, "tensor": [[3.07, 0, 0.52], [0, 3.24, 0], [0.46, 0, 3.43]]}, {"site": "Cu1", "mean": 0.69, "tensor": [[0.25, 0.19, -0.11], [0.42, 1.23, 0.48], [0.07, 0.51, 0.59]]}, {"site": "Cu2", "mean": 0.66, "tensor": [[1.02, 0.5, -0.39], [0.44, 0.15, -0.03], [-0.51, -0.17, 0.82]]}, {"site": "O", "mean": -2.3, "tensor": [[-2.17, 0.67, -0.01], [0.62, -2.31, 0.03], [-0.01, 0.01, -2.42]]}]}, "structure": {"cell": {"a": 8.125, "b": 8.349, "c": 6.013, "beta": 132.51}, "sites": [["Pb", "4e", 0, 0.3769, 0.25], ["Cu", "4a", 0, 0, 0], ["Cu", "4c", 0.25, 0.25, 0], ["O", "8f", 0.1709, 0.1803, 0.2074]], "relaxed_in": "r²SCAN", "starting_structure": "a measured one from the Crystallography Open Database"}, "ground_state": {"method": "r²SCAN", "program": "dft", "energy_above_hull_meV_per_atom": 15, "magnetic_order": "none"}, "notes_on_the_results": {"notes": ["Where the gap without exact exchange is narrow or closed, as it is here, HSE06's electronic permittivity can be far off. In our test on PbS, as HSE06 relaxed it, it was 24% too low."]}, "run_times": {"this_property": ["HSE06 single point (10 atoms, 60 k-points): 23 s on 16 vCPUs (Intel Xeon).", "HSE06 DFPT permittivity and Born charges with their ground state (10 atoms, 60 k-points, further k-points of its own for the field's response): 81 s on 16 vCPUs (AMD EPYC).", "Together these used 28 vCPU-minutes."]}}